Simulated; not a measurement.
{"material": "amorphous SiO₂/largely crystalline HfO₂ with an oxide layer of Ca", "family": "dipole layers between amorphous silica and largely crystalline hafnia", "design": {"dopant": "Ca", "codopant": null, "share": 50}, "added_cations_1e14_per_cm2": {"Ca": 7.26}, "method": "Learned potentials made this structure. NEP89 quenched the two films, and PET-MAD relaxed them, and then, with every mass set to 25 u, melted the middle of the stack at 5000 K, held it at 3200 K for 4.5 ps, cooled it to 1400 K in 9 ps and then to 100 K, and relaxed it. r²SCAN at 500 eV (PAW, Γ point, dipole correction) then relaxed it for up to 12 steps, towards 0.12 eV/Å. Atoms tagged 0 stayed where the potentials put them, and those tagged 2 moved as one body. The undoped stacks' and crystalline oxides' values were calculated beforehand in the DFT code, with the same PAW files. A threshold shift is the vacuum step of a blank, which is the same stack with a layer of HfO₂, less this stack's.", "check_against_measurements": "This method missed its check: for six elements, differences between mean shifts were 0.32 V off, where 0.25 was allowed and predicting no change gives 0.44. That supports a large change's direction, and not its size. The other quantities are unchecked. No measured shift was compared for Ca.", "limits": "There is no silicon channel, gate metal or fixed charge, and the layer was put at the interface by hand. The potentials have no explicit long-range electrostatics. PET-MAD's energies favour large dipoles more than r²SCAN's do, so it probably exaggerates differences between layers. The slab's free faces can set its gap. The melt's height is fixed by an assumed volume for each oxide, which the added thickness mostly repeats.", "note": "This is one small glass. Its step scatters from glass to glass by 0.6 to 1.2 V, depending on the layer, so only the mean of many is a prediction. A state's shares are as the DFT code divides it among the atoms, and another division would give other shares.", "zero_of_the_shifts": "The blank only adds HfO₂ to HfO₂, which should shift nothing, yet its vacuum step lies 0.26 ± 0.05 V from that of the stack with no layer, for an unknown cause. So the zero of these shifts is unsure by about that much, and those from the blank were mostly more negative than the measured ones.", "threshold_shift_of_all_cells_V": {"mean": -0.842, "standard_error": 0.079, "cells": 128, "mean_from_the_stack_with_no_layer": -0.578}, "r2SCAN": {"vacuum_step_hafnia_less_silica_eV": -0.298, "slab_gap_eV": 4.222, "highest_filled_state_shares": {"O": 0.95, "Si": 0.01, "Hf": 0.02, "Ca": 0.02}, "lowest_empty_state_shares": {"O": 0.4, "Si": 0.0, "Hf": 0.6, "Ca": 0.0}, "threshold_shift_V": -1.524, "largest_force_left_eV_per_angstrom": 0.113, "dopants": {"Ca": {"effective_coordination_number": 4.63, "oxygen_bond_angstrom": 2.325, "share_of_its_oxygens_on_Si": 0.63, "share_of_its_oxygens_on_Hf": 0.48}}, "Si_O_Si_bridges": 41, "oxygens_on_one_Si": 14, "O_O_bonds": 0}, "structure_from_the_learned_potentials": {"cell_angstrom": [10.5, 10.5, 29.0], "elements": "O O Si O O O O O O Si Si Si Si O O Si O Si O O O Si Si O O Si O O Si O O O O Si O Si Si O O Si O O O O O O O O Si O O O Si O O O O Si Si Si Si O Si Si O O O O O Si O O Hf O O Hf O Hf Hf O O O Hf Hf O O Hf O Hf O Hf O O O Hf O Hf O O O O O Hf O O O O O O O O O O O O O O O O Hf O O Hf Hf O O O Hf O O Hf Hf O O O Hf O O Hf Hf O Hf Hf Hf O Ca O Ca Ca O O Ca Ca Ca O Ca O O O Ca", "tags": "1100100101001000111011101110101010011110011010010110010101100001001110102121212121212111222222121111122122221112111121111112112222112222122121221111111111111111", "positions_angstrom": [[2.304, 4.068, 15.194], [4.358, 8.618, 10.074], [0.344, 5.976, 6.404], [9.718, 9.804, 5.592], [4.884, 1.903, 10.35], [4.152, 6.838, 8.09], [7.251, 0.693, 5.476], [0.066, 2.514, 10.659], [0.529, 8.757, 7.711], [6.99, 9.24, 11.231], [0.458, 9.596, 9.083], [3.5, 6.407, 6.663], [3.215, 4.396, 11.858], [6.832, 5.11, 6.954], [0.654, 3.058, 8.135], [5.507, 4.121, 6.822], [8.227, 9.914, 12.08], [9.766, 9.458, 11.757], [7.751, 5.64, 9.294], [6.113, 8.684, 8.096], [2.45, 1.984, 9.824], [5.029, 3.485, 9.902], [7.995, 6.334, 10.763], [4.323, 5.068, 6.207], [3.308, 2.767, 12.22], [3.061, 9.083, 10.955], [6.471, 9.583, 14.809], [5.189, 3.599, 8.33], [0.922, 2.077, 9.371], [5.562, 2.706, 5.95], [6.963, 6.0, 11.999], [8.28, 10.356, 7.68], [5.371, 1.058, 13.494], [6.818, 10.139, 8.363], [4.544, 0.043, 5.56], [1.11, 5.054, 15.699], [3.438, 1.626, 11.054], [7.519, 7.885, 10.562], [9.789, 9.171, 10.103], [5.759, 1.071, 6.113], [3.595, 9.379, 7.711], [1.803, 5.085, 11.989], [8.953, 2.456, 12.616], [9.48, 6.137, 7.333], [6.843, 10.326, 9.987], [8.721, 3.647, 7.684], [3.735, 7.748, 5.701], [1.793, 9.061, 9.882], [0.486, 8.895, 6.077], [0.155, 0.285, 11.974], [9.469, 5.95, 11.218], [1.92, 6.02, 6.881], [4.563, 8.34, 8.515], [0.922, 2.429, 13.219], [1.916, 9.595, 5.632], [3.762, 4.421, 10.297], [0.292, 7.362, 5.507], [5.297, 9.951, 13.722], [6.066, 4.742, 12.397], [8.717, 0.44, 6.208], [3.476, 9.358, 6.082], [0.119, 4.393, 5.925], [10.071, 3.192, 6.919], [10.354, 1.854, 12.17], [9.642, 1.796, 6.207], [0.574, 0.648, 8.707], [2.665, 8.02, 12.039], [3.255, 0.105, 11.504], [6.216, 3.838, 10.985], [8.234, 5.179, 7.821], [10.399, 8.253, 12.538], [5.866, 0.78, 7.71], [6.705, 5.991, 21.997], [2.965, 0.39, 19.828], [4.956, 7.104, 21.706], [5.497, 6.968, 18.583], [6.704, 4.618, 23.469], [7.081, 9.054, 16.58], [1.458, 3.327, 23.097], [10.121, 5.991, 19.894], [3.207, 4.618, 23.468], [4.969, 5.113, 17.979], [8.457, 8.577, 23.093], [4.87, 10.365, 19.366], [1.459, 9.832, 21.51], [2.592, 3.356, 19.187], [8.466, 4.748, 19.308], [10.163, 8.906, 18.791], [3.205, 5.991, 21.994], [3.206, 9.868, 23.469], [10.206, 0.744, 21.993], [10.206, 4.62, 23.47], [3.206, 2.177, 23.524], [6.706, 7.427, 23.522], [1.725, 8.992, 19.315], [1.458, 4.582, 21.513], [1.466, 5.217, 19.286], [0.984, 6.593, 15.228], [4.478, 5.025, 12.709], [4.1, 8.54, 18.937], [6.77, 5.967, 19.873], [8.454, 4.582, 21.514], [8.457, 3.327, 23.097], [10.301, 3.546, 19.343], [10.206, 2.179, 23.521], [3.205, 7.427, 23.52], [4.956, 1.856, 21.706], [10.206, 7.43, 23.521], [10.252, 0.701, 19.887], [4.838, 1.961, 18.709], [5.648, 10.41, 17.429], [8.455, 9.832, 21.509], [6.777, 0.531, 19.9], [1.067, 5.045, 17.336], [1.673, 7.185, 18.732], [7.114, 8.53, 18.807], [8.456, 7.106, 21.705], [1.689, 9.774, 17.498], [8.357, 0.388, 17.655], [6.703, 1.798, 17.889], [6.569, 2.69, 16.213], [7.044, 3.323, 19.124], [10.322, 10.276, 16.819], [6.706, 0.741, 21.996], [9.068, 8.742, 16.283], [6.631, 3.919, 13.634], [10.206, 9.87, 23.463], [1.457, 8.577, 23.093], [4.956, 9.829, 21.512], [1.458, 1.859, 21.706], [8.489, 9.8, 19.444], [0.997, 2.084, 19.073], [4.957, 4.58, 21.511], [6.707, 2.177, 23.522], [6.707, 9.868, 23.468], [4.957, 8.575, 23.095], [0.565, 0.159, 15.071], [8.456, 1.858, 21.705], [3.206, 0.741, 21.997], [4.592, 3.916, 19.421], [1.456, 7.107, 21.704], [1.31, 2.187, 15.209], [10.205, 5.992, 21.997], [4.957, 3.326, 23.095], [6.01, 7.419, 16.75], [0.971, 6.943, 10.977], [5.763, 9.257, 12.261], [4.694, 2.889, 14.768], [10.277, 4.551, 12.874], [3.076, 1.569, 15.555], [8.514, 5.412, 17.492], [6.939, 1.796, 12.143], [7.97, 4.286, 15.626], [3.622, 10.131, 16.308], [3.378, 5.677, 19.955], [10.149, 6.993, 17.381], [10.279, 4.169, 15.159], [0.487, 1.786, 17.162], [3.889, 9.382, 14.274], [1.66, 8.48, 13.999]]}, "structure_after_r2SCAN": {"cell_angstrom": [10.5, 10.5, 29.0], "elements": "O O Si O O O O O O Si Si Si Si O O Si O Si O O O Si Si O O Si O O Si O O O O Si O Si Si O O Si O O O O O O O O Si O O O Si O O O O Si Si Si Si O Si Si O O O O O Si O O Hf O O Hf O Hf Hf O O O Hf Hf O O Hf O Hf O Hf O O O Hf O Hf O O O O O Hf O O O O O O O O O O O O O O O O Hf O O Hf Hf O O O Hf O O Hf Hf O O O Hf O O Hf Hf O Hf Hf Hf O Ca O Ca Ca O O Ca Ca Ca O Ca O O O Ca", "tags": "1100100101001000111011101110101010011110011010010110010101100001001110102121212121212111222222121111122122221112111121111112112222112222122121221111111111111111", "positions_angstrom": [[2.328, 4.025, 15.179], [4.355, 8.616, 10.069], [0.344, 5.976, 6.404], [9.718, 9.804, 5.592], [4.882, 1.893, 10.343], [4.152, 6.838, 8.09], [7.251, 0.693, 5.476], [0.079, 2.522, 10.653], [0.529, 8.757, 7.711], [6.994, 9.233, 11.226], [0.458, 9.596, 9.083], [3.5, 6.407, 6.663], [3.2, 4.386, 11.848], [6.832, 5.11, 6.954], [0.654, 3.058, 8.135], [5.507, 4.121, 6.822], [8.232, 9.892, 12.079], [9.769, 9.449, 11.746], [7.75, 5.633, 9.293], [6.113, 8.684, 8.096], [2.459, 1.964, 9.808], [5.014, 3.478, 9.9], [7.985, 6.328, 10.765], [4.323, 5.068, 6.207], [3.301, 2.759, 12.21], [3.055, 9.072, 10.951], [6.472, 9.549, 14.789], [5.189, 3.599, 8.33], [0.93, 2.074, 9.369], [5.562, 2.706, 5.95], [6.954, 5.996, 11.999], [8.28, 10.356, 7.68], [5.353, 1.028, 13.493], [6.818, 10.139, 8.363], [4.544, 0.043, 5.56], [1.127, 5.011, 15.675], [3.436, 1.612, 11.05], [7.51, 7.875, 10.551], [9.784, 9.159, 10.09], [5.759, 1.071, 6.113], [3.595, 9.379, 7.711], [1.786, 5.07, 11.977], [8.946, 2.444, 12.591], [9.48, 6.137, 7.333], [6.853, 10.323, 9.983], [8.721, 3.647, 7.684], [3.735, 7.748, 5.701], [1.792, 9.059, 9.876], [0.486, 8.895, 6.077], [0.154, 0.282, 11.93], [9.457, 5.94, 11.22], [1.92, 6.02, 6.881], [4.563, 8.34, 8.515], [0.915, 2.41, 13.211], [1.916, 9.595, 5.632], [3.737, 4.402, 10.283], [0.292, 7.362, 5.507], [5.294, 9.923, 13.712], [6.045, 4.742, 12.387], [8.717, 0.44, 6.208], [3.476, 9.358, 6.082], [0.119, 4.393, 5.925], [10.071, 3.192, 6.919], [10.351, 1.846, 12.156], [9.642, 1.796, 6.207], [0.574, 0.648, 8.707], [2.665, 7.988, 12.015], [3.25, 0.093, 11.501], [6.198, 3.848, 10.972], [8.234, 5.179, 7.821], [10.409, 8.245, 12.522], [5.866, 0.78, 7.71], [6.725, 5.986, 21.958], [2.96, 0.403, 19.776], [4.976, 7.099, 21.667], [5.495, 6.964, 18.557], [6.723, 4.613, 23.43], [7.095, 9.039, 16.565], [1.477, 3.322, 23.058], [10.138, 5.986, 19.851], [3.226, 4.613, 23.429], [5.001, 5.104, 17.926], [8.476, 8.572, 23.054], [4.878, 10.391, 19.335], [1.478, 9.828, 21.472], [2.629, 3.358, 19.158], [8.492, 4.744, 19.278], [10.186, 8.908, 18.783], [3.224, 5.986, 21.956], [3.225, 9.863, 23.43], [10.226, 0.739, 21.954], [10.226, 4.616, 23.431], [3.226, 2.172, 23.485], [6.726, 7.422, 23.483], [1.736, 8.99, 19.282], [1.477, 4.577, 21.475], [1.497, 5.214, 19.252], [1.0, 6.54, 15.172], [4.46, 5.039, 12.68], [4.111, 8.573, 18.874], [6.776, 5.946, 19.835], [8.474, 4.577, 21.476], [8.476, 3.322, 23.058], [10.332, 3.535, 19.304], [10.226, 2.174, 23.482], [3.225, 7.422, 23.481], [4.976, 1.851, 21.668], [10.226, 7.425, 23.482], [10.272, 0.701, 19.85], [4.869, 1.965, 18.674], [5.679, 10.411, 17.4], [8.474, 9.827, 21.47], [6.798, 0.526, 19.859], [1.093, 5.032, 17.308], [1.688, 7.183, 18.711], [7.135, 8.508, 18.777], [8.475, 7.102, 21.667], [1.698, 9.724, 17.437], [8.374, 0.37, 17.616], [6.735, 1.785, 17.857], [6.602, 2.666, 16.174], [7.091, 3.303, 19.087], [10.335, 10.256, 16.789], [6.725, 0.736, 21.958], [9.085, 8.712, 16.265], [6.599, 3.882, 13.603], [10.225, 9.865, 23.424], [1.477, 8.572, 23.054], [4.975, 9.824, 21.473], [1.477, 1.854, 21.668], [8.5, 9.791, 19.413], [1.037, 2.079, 19.057], [4.977, 4.575, 21.473], [6.726, 2.172, 23.484], [6.726, 9.863, 23.429], [4.976, 8.57, 23.057], [0.549, 0.142, 15.028], [8.475, 1.853, 21.667], [3.225, 0.736, 21.959], [4.631, 3.923, 19.384], [1.475, 7.102, 21.666], [1.33, 2.138, 15.196], [10.225, 5.988, 21.959], [4.977, 3.321, 23.056], [5.972, 7.442, 16.724], [0.959, 6.926, 10.973], [5.76, 9.251, 12.242], [4.692, 2.858, 14.8], [10.276, 4.532, 12.881], [3.087, 1.501, 15.54], [8.528, 5.414, 17.463], [6.919, 1.803, 12.165], [7.96, 4.299, 15.613], [3.663, 10.051, 16.303], [3.424, 5.692, 19.905], [10.174, 6.98, 17.373], [10.292, 4.13, 15.155], [0.526, 1.754, 17.144], [3.89, 9.335, 14.246], [1.677, 8.44, 13.991]]}, "run_times": ["melt and quench of 2 cells with the learned potential PET-MAD, 64 runs (160 atoms): 2,224 to 5,007 s each on 4 vCPUs (AMD EPYC, Intel Xeon).", "r²SCAN relaxation, 128 runs (160 atoms): 94 to 841 s each on 16 vCPUs (AMD EPYC, Intel Xeon).", "HSE06 single point, 4 runs (160 atoms): 440 to 697 s each on 16 vCPUs (AMD EPYC, Intel Xeon)."]}